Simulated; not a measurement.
{"material": "amorphous In₇₉Sn₁₂Al₉ oxide", "family": "amorphous oxide semiconductors", "design": {"base": "In", "second": "Al", "second_percent": 9, "third": "Sn", "third_percent": 12, "fourth": null, "fourth_percent": 0}, "nominal_atomic_percent": {"Al": 3.52, "In": 30.86, "O": 60.94, "Sn": 4.69}, "method": "One cell of this glass, which learned potentials quenched from the melt and DFT then relaxed. One cell's values scatter about the glass's. Springs kept the hot anions from pairing. So fast a quench leaves more disorder than a real glass has, and the composition may really crystallise or unmix. VASP then calculated the cells in r²SCAN+rVV10 at one k-point, without spin. A cell counts as relaxed if no force is over 0.15 eV/Å. A learned potential proposes how the ions follow a strain or a field, and directions in which it slides are pinned. That can leave one cell's modulus a fifth too high. The moduli are Voigt's averages, an upper bound. Neighbours are counted within 1.32 times the cation's usual distance to its three nearest anions, and their means are over the cations. The mean bond length averages each kind of bond's median. The formation energy is from the elements' crystals and molecules, whose runs had their own cutoff and k-meshes, with no correction. The electrons' responses are plain r²SCAN's. ε∞ is from our DFT code, by perturbation theory on a 3×3×3 mesh, with the cells as VASP had relaxed them. The ions' part of κ is VASP's, with Born charges from a finite field at one k-point. The spectrum is VASP's, of independent electrons on a 3×3×3 mesh, with the empty bands raised by HSE06's shift. Tauc's line is fitted where α is 30,000 to 200,000 per cm, and no gap is given where it ends well below the cells' lowest transitions. The index is at 633 nm, from our DFT code's ε∞, with that spectrum's dispersion.", "check_against_measurements": {"summary": "Against measurements on dense films and bulk glasses of oxides and oxynitrides, this method's mean error, and its root-mean-square error in a change, were: density 1% low and 5% (45 cases); Young's modulus 18% low and 21% (29 cases); index 1% high and 3% (34 cases); dielectric constant κ 3% low and 37% (76 cases); Tauc gap 13% low and 23% (31 cases, and 1 with no value). Over amorphous materials of all sorts, they were 1% high and 2% for 50 bond lengths, and 1% high and 13% for 53 coordination numbers. No formation energy or thermal conductivity was compared. Those cases had ε∞ from VASP's finite field at one k-point, so the index and κ with our DFT code's ε∞ haven't been compared with measurements.", "properties": {"density": {"bar": "met", "least_change_taken_as_resolved": "12%"}, "Young's modulus": {"bar": "missed, with an error in a change of 21% (23% among films), against a bar of 11% and 64% for predicting no change", "least_change_taken_as_resolved": "26%"}, "refractive index": {"bar": "missed, with an error in a change of 4.1% among films, against a bar of 3.5% and 19% for predicting no change", "least_change_taken_as_resolved": "7%"}, "dielectric constant κ": {"bar": "missed, with an error in a change of 37% (45% among films), against a bar of 15% and 90% for predicting no change", "least_change_taken_as_resolved": "57%"}, "mean bond length": {"bar": "missed, with an error in a change of 2.7% among films, against a bar of 2% and 22% for predicting no change", "least_change_taken_as_resolved": "4%"}, "mean coordination number": {"bar": "missed, with an error in a change of 13% (15% among films), against a bar of 10% and 69% for predicting no change", "least_change_taken_as_resolved": "17%"}}}, "atoms_in_the_cell": {"Al": 4, "In": 30, "O": 59, "Sn": 4}, "density_g_per_cm3": 6.473, "youngs_modulus_gpa": 92.873, "mean_coordination": 5.526, "mean_bond_length_angstrom": 2.117, "formation_energy_ev_per_atom": -1.895, "static_dielectric_constant": 15.11, "refractive_index": 2.142, "bulk_modulus_gpa": 93.704, "shear_modulus_gpa": 34.789, "electronic_dielectric_constant": 4.314, "hse06_gap_between_levels_at_gamma_ev": 2.28, "failures": [], "structure_from_the_learned_potential": {"cubic_cell_side_angstrom": 10.863, "positions_angstrom": {"Al": [[1.33, 3.171, 9.291], [3.684, 5.86, 1.915], [6.893, 7.382, 6.665], [9.061, 7.0, 10.673]], "In": [[9.114, 7.751, 3.17], [2.985, 2.212, 5.835], [3.976, 4.731, 10.026], [2.785, 8.458, 5.072], [5.89, 7.716, 0.619], [8.522, 5.169, 5.148], [8.414, 2.119, 9.737], [2.287, 0.868, 10.682], [3.071, 10.385, 7.631], [8.234, 10.042, 1.194], [4.406, 5.619, 6.653], [7.304, 5.141, 9.064], [10.42, 2.447, 1.369], [8.33, 10.529, 5.124], [5.389, 10.724, 10.801], [6.002, 8.247, 3.827], [4.186, 0.035, 2.954], [2.344, 8.584, 1.311], [1.819, 7.045, 8.516], [2.629, 3.032, 2.619], [7.239, 2.015, 2.401], [0.07, 9.557, 9.865], [5.977, 1.932, 5.592], [4.91, 2.178, 8.554], [10.603, 2.709, 4.327], [1.116, 5.478, 4.959], [10.826, 0.731, 7.275], [10.241, 4.668, 7.96], [0.549, 10.499, 3.94], [0.975, 5.604, 0.809]], "O": [[2.898, 4.49, 0.929], [9.543, 9.81, 3.059], [6.111, 6.21, 7.799], [7.787, 5.91, 3.304], [8.536, 6.65, 6.645], [2.965, 6.376, 5.236], [0.547, 6.159, 6.927], [3.392, 1.398, 1.507], [2.331, 9.647, 3.245], [1.758, 3.468, 4.687], [4.295, 6.49, 0.258], [7.407, 0.811, 6.735], [3.052, 8.405, 7.219], [0.84, 4.825, 9.628], [1.826, 0.488, 6.054], [7.287, 8.423, 2.117], [7.419, 6.232, 0.196], [7.778, 8.481, 4.876], [1.317, 0.022, 8.755], [3.966, 4.593, 3.232], [5.19, 6.712, 2.614], [7.083, 0.958, 4.119], [4.467, 0.949, 6.922], [0.518, 2.767, 7.79], [0.674, 8.832, 5.287], [10.151, 4.141, 5.713], [4.543, 3.48, 6.632], [10.104, 0.891, 5.26], [4.361, 9.259, 1.19], [5.878, 6.58, 5.277], [0.169, 8.293, 8.269], [9.324, 0.313, 9.011], [3.045, 2.814, 9.388], [9.202, 6.152, 9.181], [6.818, 3.886, 4.969], [3.212, 5.58, 8.316], [8.994, 3.253, 2.92], [9.009, 3.709, 0.162], [6.527, 8.902, 7.422], [4.608, 9.51, 4.531], [9.396, 8.687, 0.066], [0.709, 1.478, 2.91], [10.213, 6.616, 4.512], [1.174, 10.174, 0.644], [5.775, 3.776, 9.619], [0.652, 2.146, 10.547], [9.767, 6.315, 1.354], [6.883, 9.351, 10.311], [8.673, 1.184, 0.923], [0.668, 4.065, 2.261], [3.912, 0.241, 9.491], [6.14, 0.362, 1.761], [6.611, 1.025, 9.361], [8.442, 3.576, 8.232], [9.282, 9.671, 6.866], [1.398, 7.476, 10.574], [6.483, 3.934, 1.988], [2.182, 6.746, 2.306], [4.221, 1.808, 4.155]], "Sn": [[8.287, 4.842, 1.619], [5.833, 5.044, 3.664], [7.591, 10.311, 8.22], [10.223, 7.862, 6.49]]}}, "structure_relaxed_by_dft": {"cubic_cell_side_angstrom": 10.844, "positions_angstrom": {"Al": [[1.332, 3.164, 9.269], [3.665, 5.848, 1.917], [6.909, 7.393, 6.609], [9.051, 6.992, 10.652]], "In": [[9.093, 7.735, 3.167], [2.958, 2.214, 5.844], [3.974, 4.713, 10.019], [2.782, 8.443, 5.056], [5.874, 7.697, 0.614], [8.501, 5.144, 5.132], [8.404, 2.128, 9.723], [2.284, 0.86, 10.653], [3.066, 10.357, 7.61], [8.21, 10.033, 1.2], [4.407, 5.617, 6.643], [7.295, 5.146, 9.028], [10.402, 2.445, 1.374], [8.308, 10.506, 5.125], [5.37, 10.721, 10.802], [5.979, 8.233, 3.811], [4.179, 0.032, 2.95], [2.331, 8.566, 1.316], [1.82, 7.021, 8.508], [2.633, 3.008, 2.623], [7.226, 2.014, 2.41], [0.057, 9.556, 9.845], [5.956, 1.934, 5.584], [4.91, 2.168, 8.536], [10.589, 2.712, 4.331], [1.133, 5.493, 4.896], [10.805, 0.724, 7.256], [10.232, 4.667, 7.919], [0.549, 10.487, 3.943], [0.967, 5.588, 0.804]], "O": [[2.884, 4.472, 0.934], [9.507, 9.802, 3.078], [6.117, 6.216, 7.755], [7.765, 5.902, 3.294], [8.538, 6.624, 6.632], [2.984, 6.369, 5.215], [0.573, 6.147, 6.892], [3.415, 1.393, 1.478], [2.326, 9.632, 3.237], [1.753, 3.473, 4.691], [4.269, 6.482, 0.257], [7.387, 0.816, 6.74], [3.041, 8.378, 7.205], [0.842, 4.819, 9.598], [1.813, 0.468, 6.02], [7.275, 8.403, 2.118], [7.406, 6.221, 0.194], [7.741, 8.446, 4.905], [1.323, 0.028, 8.735], [3.953, 4.577, 3.226], [5.168, 6.7, 2.6], [7.061, 0.953, 4.124], [4.455, 0.939, 6.901], [0.541, 2.752, 7.756], [0.667, 8.795, 5.26], [10.118, 4.124, 5.724], [4.536, 3.476, 6.625], [10.075, 0.896, 5.248], [4.351, 9.241, 1.202], [5.87, 6.561, 5.249], [0.181, 8.283, 8.261], [9.311, 0.315, 9.008], [3.047, 2.798, 9.374], [9.196, 6.154, 9.154], [6.792, 3.867, 4.954], [3.228, 5.573, 8.31], [8.974, 3.254, 2.926], [9.01, 3.713, 0.161], [6.519, 8.885, 7.423], [4.601, 9.5, 4.538], [9.371, 8.68, 0.071], [0.725, 1.479, 2.902], [10.194, 6.584, 4.481], [1.164, 10.16, 0.648], [5.779, 3.773, 9.598], [0.648, 2.145, 10.529], [9.753, 6.307, 1.35], [6.862, 9.339, 10.291], [8.661, 1.191, 0.926], [0.656, 4.071, 2.278], [3.912, 0.22, 9.465], [6.144, 0.348, 1.778], [6.6, 1.037, 9.366], [8.437, 3.57, 8.211], [9.273, 9.654, 6.861], [1.393, 7.455, 10.569], [6.466, 3.927, 1.975], [2.164, 6.73, 2.327], [4.18, 1.807, 4.139]], "Sn": [[8.273, 4.838, 1.617], [5.814, 5.038, 3.653], [7.567, 10.299, 8.227], [10.218, 7.843, 6.486]]}}, "run_times": ["r²SCAN response to a field in our DFT code, 4 runs (97 to 100 atoms): 27 to 35 s each on one H100."]}